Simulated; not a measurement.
{"material": "amorphous Sb₃₂Ge₇Se₆₁", "nominal_atomic_percent": {"Ge": 7.0, "Sb": 32.0, "Se": 61.0}, "how_its_cells_were_made": "A learned potential (a NEP) cooled 6 melts of about 100 atoms (starting temperature 1200 K) at 0.7 K/ps, under 0.3 GPa, and another, PET-MAD, annealed them. VASP, in r²SCAN+rVV10 without spin, then relaxed each glass's atoms and volume at 0 K. The melts were cooled under a load, which was chosen to bring six trial glasses near their measured densities. So fast a quench leaves more disorder than a real glass has, and the composition may really crystallise or unmix.", "cell": "Number 2 of 6. One cell's values scatter about the glass's.", "atoms_in_the_cell": {"Ge": 7, "Sb": 32, "Se": 61}, "structure": {"method": "A learned potential's quench, last relaxed in r²SCAN+rVV10 by our DFT code.", "cubic_cell_side_angstrom": 14.54, "positions_angstrom": {"Ge": [[3.52, 7.47, 3.24], [3.7, 1.69, 10.71], [8.21, 1.97, 8.51], [4.77, 10.51, 11.47], [6.86, 8.34, 10.81], [4.89, 4.14, 2.09], [13.13, 2.01, 11.22]], "Sb": [[9.62, 0.91, 12.29], [1.9, 6.87, 12.58], [12.94, 10.98, 9.77], [8.43, 1.35, 5.25], [11.72, 3.66, 14.37], [4.11, 5.1, 9.73], [9.76, 9.1, 12.93], [11.79, 11.12, 2.67], [0.95, 3.21, 12.29], [2.68, 7.96, 7.35], [13.67, 9.1, 14.09], [11.87, 6.61, 2.75], [8.13, 3.07, 0.93], [9.97, 8.17, 5.84], [5.29, 0.58, 3.32], [5.25, 13.03, 8.88], [12.52, 7.09, 10.04], [0.46, 1.79, 7.61], [13.2, 13.52, 14.34], [8.49, 11.78, 4.5], [7.47, 6.06, 3.59], [2.17, 4.49, 5.11], [9.18, 5.73, 10.21], [6.66, 14.04, 14.23], [14.18, 10.04, 5.26], [5.2, 9.12, 0.5], [12.62, 4.03, 5.2], [2.38, 14.5, 13.51], [0.71, 1.24, 3.74], [4.66, 11.29, 3.61], [11.33, 14.06, 8.64], [2.1, 11.55, 7.35]], "Se": [[8.46, 6.02, 5.96], [10.53, 8.77, 10.48], [4.47, 8.24, 10.86], [7.55, 14.48, 2.08], [10.99, 5.73, 8.33], [6.46, 1.47, 6.98], [11.86, 11.27, 5.27], [13.92, 12.81, 8.23], [1.66, 0.46, 10.98], [2.94, 5.53, 1.97], [13.1, 13.36, 2.41], [13.3, 8.8, 8.25], [1.61, 5.79, 10.21], [1.74, 7.56, 4.86], [0.35, 8.85, 11.78], [3.84, 3.26, 12.44], [0.2, 5.33, 13.78], [3.36, 13.82, 7.29], [4.16, 2.01, 1.42], [4.11, 11.01, 13.64], [7.99, 9.89, 6.17], [6.59, 10.88, 1.82], [6.3, 5.11, 0.52], [7.6, 3.61, 10.08], [12.77, 6.65, 5.19], [3.35, 11.97, 10.35], [2.9, 9.24, 1.76], [12.84, 2.53, 8.88], [5.66, 0.38, 10.68], [11.59, 7.5, 13.87], [9.91, 2.62, 6.98], [13.85, 9.46, 2.74], [0.97, 12.41, 13.92], [10.58, 1.4, 0.35], [0.06, 3.87, 3.39], [12.02, 14.28, 11.32], [11.39, 3.62, 11.77], [4.27, 5.94, 7.17], [3.55, 2.83, 8.65], [7.47, 7.23, 8.86], [0.47, 4.4, 7.09], [0.65, 1.67, 14.45], [4.24, 9.94, 6.86], [12.12, 11.14, 13.73], [2.7, 1.85, 5.26], [7.72, 7.39, 12.82], [8.73, 14.47, 9.6], [9.86, 8.26, 3.18], [13.5, 0.9, 5.61], [9.52, 5.02, 14.47], [6.18, 12.75, 5.2], [8.88, 13.11, 13.25], [7.07, 1.96, 13.33], [5.62, 7.9, 4.2], [9.7, 13.72, 5.85], [1.39, 11.93, 4.84], [3.61, 13.39, 2.41], [10.55, 11.62, 9.01], [10.89, 4.18, 3.16], [7.09, 10.73, 10.92], [5.88, 4.02, 4.24]]}}, "density": {"method": "The volume that VASP's r²SCAN+rVV10 gave after the learned potential's quench.", "known_error": "It was about 4% under the measured density in 32 chalcogenide glasses and films.", "g_per_cm3": 4.98}, "thermal_conductivity": {"method": "Calculated by the harmonic theory of Allen and Feldman, in r²SCAN+rVV10 without spin, by our plane-wave PAW DFT code. That relaxed the cell's atoms again at its volume, to 0.003 eV/Å, and found its force constants by perturbation theory, at 300 eV and Γ. They were interpolated to 4×4×4 wavevectors, with the long-ranged forces of the Born charges. A mode's diffusivity sums its couplings to the others by the heat flux, and we gave that sum's delta function a Gaussian's standard deviation of 0.34 meV, which is four spacings of the lower half of the modes. The modes have Bose–Einstein statistics, and the structure is frozen at every temperature. Anharmonicity, the long free paths of sound waves, any electrons' heat and a film's interfaces are left out.", "known_error": "It usually reads low, and it failed its check on changes. For about 35 chalcogenide glasses and films at room temperature, it gave a median of about 0.75 of the measured value, and 0.6 to 1.15 for eight in ten. Most bulk selenides read about 0.7, as did Ge₂Sb₂Te₅, the best-measured film, while one laboratory's films and two Te-rich glasses mostly read high. It followed the changes among bulk Ge–Ga–Se glasses, but among like tellurides it did worse than assuming none. Other temperatures are unchecked, and many such glasses soften or crystallise below 600 K.", "at_300_k_w_per_m_k": 0.159, "along_x_y_and_z_at_300_k_w_per_m_k": [0.146, 0.182, 0.149], "by_temperature_w_per_m_k": {"100 K": 0.143, "150 K": 0.152, "200 K": 0.156, "250 K": 0.158, "300 K": 0.159, "400 K": 0.16, "500 K": 0.161, "600 K": 0.161}}, "dielectric_response": {"method": "Perturbation theory in r²SCAN+rVV10 by our DFT code, on one shifted k-point, with the ions' part from the harmonic modes at Γ. One soft mode can dominate that part in a cell.", "known_error": "These weren't checked against measurements, and defect levels in a quenched cell's gap can inflate them. In 99 chalcogenide cells the electronic constant was a median 6% above that of a method in VASP, and the static one 9%. In this cell, the program warned that the k-points may be too few for this response.", "electronic_dielectric_constant": 9.01, "static_dielectric_constant": 21.0, "mean_born_charges_e": {"Ge": 2.6, "Sb": 2.95, "Se": -1.85}}, "run_times": ["r²SCAN+rVV10 relaxation, perturbation theory with a field and Allen–Feldman sums in our DFT code (100 atoms): 1,350 s on 16 vCPUs (AMD EPYC)."]}